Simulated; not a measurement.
{"formula": "LiBa2ReN4", "space_group": "P2_1/m", "property": "point defect", "of": {"defect": "Li vacancy"}, "method": {"name": "HSE06 supercell at one k-point, with the atoms held where r²SCAN left them after a search in PBEsol, and corrected for its size", "program": "VASP 6.6.1, with our DFT code for the band gap and the permittivities, and pydefect 0.10.1 for the correction", "known_error": "This sort of defect wasn't checked systematically, but donors' levels deeper than 0.1 eV were 0.3 eV from measured ones on average, and anion vacancies' 0.5 eV; it binds localised holes less deeply than our study in r²SCAN, by up to 2 eV in the widest gaps."}, "notes": ["Charges from +3 to −1 were calculated, in a supercell of 64 atoms whose images lie 10.1 Å apart. There, at one mean-value k-point, away from Γ, VASP relaxed twelve defect structures with PBEsol, and then, with r²SCAN, the best at each charge that the defect held. A relaxation stops, often at its first step in the second functional, once it is predicted to gain under 4 meV more in the first or 8 meV in the second, and that gain is counted. One that runs out of steps may have up to 50 meV left. The size correction (after Kumagai and Oba) uses a static permittivity of 12.5 to 14.1 by axis.", "The remaining notes are on the crystal's structure and ground state.", "The gap in r²SCAN is typically 20 to 30% too narrow, by our tests."], "caution": "Some of these results are doubtful; see the notes after them.", "values": {"host_band_gap_eV": 2.82, "stable_charges": [0, -1], "further_charges_may_be_stable": true, "transition_levels": [{"charges": "0/-1", "above_valence_band_eV": 0.54, "below_conduction_band_eV": 2.28}]}, "structure": {"cell": {"a": 6.54, "b": 6.002, "c": 7.485, "beta": 109.71}, "sites": [["Li", "2e", 0.15, 0.25, 0.3644], ["Ba", "2e", 0.6912, 0.25, 0.4217], ["Ba", "2e", 0.7647, 0.25, 0.946], ["Re", "2e", 0.2073, 0.25, 0.7861], ["N", "2e", 0.3727, 0.25, 0.0337], ["N", "2e", 0.3793, 0.25, 0.6343], ["N", "4f", 0.032, 0.0077, 0.7347]], "relaxed_in": "r²SCAN", "starting_structure": "a calculated one from the Materials Project"}, "ground_state": {"method": "r²SCAN", "program": "our DFT code", "energy_above_hull_meV_per_atom": 0, "magnetic_order": "none"}, "notes_on_the_results": {"notes": ["VASP then ran HSE06 on two of the defect's structures and on the perfect cell, with the atoms held. Those are the states that were stable in r²SCAN or might become so, and the hybrid hasn't tested any other charge. The valence-band top is the perfect cell's highest level, moved by r²SCAN's step from its k-point to the true top, and the gap of 2.8 eV is HSE06's by our DFT code. These values leave out spin–orbit coupling, which hardly changes the ground state's gap.", "As the Fermi level rises through the gap, the defect's charge goes from 0 to −1. (0/−1) lies 0.54 eV above the valence-band top and 2.28 eV below the conduction-band bottom. No positive state was found to be stable in the gap (but no starting structure put a second hole into the first one's distortion).", "Counting from the valence-band top, the study from r²SCAN's energies, in the same gap, has (0/−1) at 0.69 eV. That study's energy at a charge of 0 isn't plain r²SCAN's, whose self-interaction tends to spread a carrier. The trapped hole's energy is taken from its orbital, as calculated in the same structure without that carrier.", "At a charge of −1, its 3 nearest N (at first 1.94 to 2.07 Å away) move about 0.1 Å outwards. At a charge of 0, with one unpaired electron and 69% of the atoms' spin on two N and one Re, its 3 nearest N (at first 1.94 to 2.07 Å away) move about 0.1 Å outwards.", "At a charge of 0, HSE06 leaves a force of 0.9 eV/Å, net of any in the perfect cell, on an atom, so that state might gain up to some tenths of an eV by relaxing. At a charge of 0 a carrier has a wide orbital, which in so small a cell gains up to 0.12 eV too much by exchange with itself, so it may be bound that much less. With self-interaction taken out, the study in r²SCAN traps a hole 0.69 eV from the valence-band top, at a charge of 0. Methods can differ by half an eV or more on such a carrier, even on one structure.", "HSE06 often makes so wide a gap too narrow, by a few tenths of an eV or, in the widest, by over 2 eV, so levels may lie further from one edge or both than is given, and one just inside the true gap may be missed."]}, "run_times": {"this_property": ["Our DFT code, r²SCAN single point (16 atoms, 36 k-points): 10 s on 4 vCPUs (AMD EPYC).", "Our DFT code, HSE06 single point with band energies (16 atoms, 36 k-points, bands at 2 k-points): 1.7 min on 16 vCPUs (AMD EPYC).", "Our DFT code, r²SCAN single point with band energies (16 atoms, 80 k-points, bands at 4 k-points): 13 s on 4 vCPUs (AMD EPYC).", "Our DFT code, r²SCAN DFPT Γ-point phonons, permittivity and Born charges with their ground state (16 atoms, 60 k-points, further k-points of its own for the field's response): 42 s on 16 vCPUs (AMD EPYC).", "pydefect, finite-size charge corrections, 19 runs: 2 to 3 s each on 4 vCPUs (Intel Xeon), summing to 40 s.", "Its runs, timed or not, include those on the perfect crystal, and the semilocal search for the defect's structures."]}}